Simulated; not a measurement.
{"series": "Guests making the same hops into vacancies of amorphous Ta₅₀Si₂₀N₃₀, in which only the guest changes", "guest": "W", "host": "amorphous Ta₅₀Si₂₀N₃₀", "what": "One W atom on a site of Ta, hopping into a vacancy of that site's element beside it. A real glass needn't diffuse by vacancies, which can close up, above all when it's warm.", "method": "Plane-wave PAW DFT in our DFT code, in neutral cells at the host's own lattice, with a Gaussian smearing of 0.1 eV and no vibrational terms. r²SCAN relaxed the atoms to about 0.025 eV/Å, and ran climbing-image elastic bands to 0.06, at the one k-point (¼, ¼, ¼) and without the program's default test that a top has only one unstable direction. Its energies are single points with a search for lower electronic states, on a shifted 2×2×2 mesh, with a smooth cutoff centred on 510 eV, and are extrapolated to no smearing. PBEsol and RPBE have the same structures, scaled to the host's volume in that functional, with no relaxation or search of their own, so a very low barrier can come out negative. They start from r²SCAN's state, or for a foreign guest from V to Ni afresh, with a moment on it.", "search": "The learned potential PET-MAD-S 1.6 tried 24 random vacancies, each with up to three of its nearest like atoms. 23 stayed open at both ends of a hop with a barrier, and each took its easiest such hop. r²SCAN ran 12 of them for the host's own atom, and these are among those that it confirmed. So they aren't a fair sample of all its sites, and probably favour that atom over a guest. A guest starts from that atom's band. The potential also relaxed three bowed paths for it, and r²SCAN ran the lowest that went another way, if that was about as low. Other neighbours' hops, and the vacancy's way back round the guest, weren't tried.", "definitions": "The substitution energy is that of exchanging a host atom for the guest, with both elements as reservoirs. It and the binding count from any lower state to which the host relaxed once its atom was put back (host_settled_by_eV). A vacancy's formation energy is against its own element too. The binding is positive where the guest makes the vacancy cheaper to form. The barrier is the path's top over its start. The activation over the host's own atom is the guest's barrier, less that atom's on the same hop and less the binding. An element's reference is its crystal, relaxed in each functional: body-centred cubic W; body-centred cubic Ta. A rate is (kT/h) exp(−barrier/kT), with that prefactor assumed, for a guest that is already at the start. It ignores the hop back, and so is no rate of diffusion. Neighbours lie within 0.45 Å of the sum of the two covalent radii. Charges and volumes are Bader's, and are null where the program warned of unstable basins at or beside the guest, and for Be, whose charges proved erratic. Moments are Hirshfeld's, and in a host that is otherwise no magnet a small one on the cell alone may be an artefact. atoms_near lists those within 3.6 Å of the guest, by their x, y and z from it in Å. band is at the one k-point, and gives each image's distance of the guest from its start in Å, and its energy in eV. Of the other bands, an unfinished one was usually stopped as too high, so its top is no saddle, and one to no well ends under 0.05 eV below its top. band's_warnings are the program's own codes. estimated_change_at_a_relaxed_volume_eV comes from the pressures and the bulk modulus, and isn't included in any value.", "lab_check": "This sort of host hasn't been checked. In metallic glasses, changes between guests in the main method's mean activation over the host's own atom missed those in measured activation energies of diffusion by 105% of their size.", "known_errors": "Sites differ, and one guest's barriers in one host scatter by a median 60% of their mean. A missed path leaves a barrier too high. Twice as many bowed paths from another seed moved 48 barriers by a mean of 0.000 eV (0.0% of their mean size). Going from the one k-point to the mesh moved 1309 barriers of voids and vacancies by a mean of 0.05 eV (5% of their mean size), and a 3×3×3 mesh then moved 16 voids' barriers by a mean of 0.02 eV (1% of their mean size). VASP's r²SCAN, on the same structures, differed from 23 barriers by a mean of 0.005 eV (0.5% of their mean size). The test of a top's order left 13 voids' barriers unchanged, 12 of them in metallic glasses. Three more, in trial cells of nitrides, gave no comparison, as the repeat found a lower start. No larger cell was tried.", "the_host": {"cells": "3 periodic cells with no surface, chosen from four or five for a low energy and no strong Bragg peak, though so small a cell can be partly ordered or demixed. Learned potentials quenched them from the melt (NEP89, under 1 GPa, at about 9, 30 and 100 K/ps), with springs to keep hot anions from pairing. The learned PET-MAD-S 1.6 annealed each briefly and kept whichever of 750 or more local disturbances, swaps of unlike atoms among them, lowered it, and r²SCAN relaxed it to about zero stress. Such a glass can still settle further, and a deposited film can be more porous, less pure or crystalline.", "atoms_in_a_cell": {"N": 33, "Si": 22, "Ta": 55}, "in_r²SCAN_without_spin": {"density_g_cm3": 12.28, "one_cell's_rough_bulk_modulus_GPa": 220, "states_at_the_Fermi_level_per_eV_and_atom": 0.37, "mean_Bader_charges_e": {"N": -1.72, "Si": -0.85, "Ta": 1.37}}}, "over_the_hops": {"on_Ta_sites": {"substitution_energy_eV": {"count": 4, "mean": {"r²SCAN": 1.13, "PBEsol": 1.05, "RPBE": 1.02}, "r²SCAN's_range": [0.94, 1.28], "r²SCAN's_standard_error": 0.07, "methods'_agreement_beyond_0.05_eV": {"on_each_member's_sign": {"agree": 4, "disagree": 0}, "on_each_pair's_order": {"agree": 3, "disagree": 0, "too_close_to_tell": 3}}}, "binding_to_the_vacancy_eV": {"count": 3, "mean": {"r²SCAN": -0.17, "PBEsol": -0.18, "RPBE": -0.16}, "r²SCAN's_range": [-0.27, -0.08], "r²SCAN's_standard_error": 0.06, "methods'_agreement_beyond_0.05_eV": {"on_each_member's_sign": {"agree": 3, "disagree": 0}, "on_each_pair's_order": {"agree": 3, "disagree": 0}}}, "barrier_eV": {"count": 4, "mean": {"r²SCAN": 1.93, "PBEsol": 1.97, "RPBE": 1.78}, "r²SCAN's_range": [1.24, 2.79], "r²SCAN's_standard_error": 0.33, "methods'_agreement_beyond_0.05_eV": {"on_each_member's_sign": {"agree": 4, "disagree": 0}, "on_each_pair's_order": {"agree": 6, "disagree": 0}}}, "activation_over_the_host's_own_atom_eV": {"count": 3, "mean": {"r²SCAN": 0.02, "PBEsol": 0.13, "RPBE": 0.04}, "r²SCAN's_range": [-0.14, 0.12], "r²SCAN's_standard_error": 0.08, "methods'_agreement_beyond_0.05_eV": {"on_each_member's_sign": {"agree": 2, "disagree": 0, "too_close_to_tell": 1}, "on_each_pair's_order": {"agree": 1, "disagree": 0, "too_close_to_tell": 2}}}}}, "hops": [{"hop": 1, "cell": 1, "between_sites_of": "Ta", "barrier_eV": {"r²SCAN": 1.62, "RPBE": 1.48}, "end_over_start_eV": {"r²SCAN": 0.06, "PBEsol": 0.01, "RPBE": 0.07}, "substitution_energy_eV": {"r²SCAN": 1.21, "PBEsol": 1.03, "RPBE": 1.07}, "binding_to_the_vacancy_eV": {"r²SCAN": -0.08, "PBEsol": -0.09, "RPBE": -0.08}, "activation_over_the_host's_own_atom_eV": {"r²SCAN": -0.14, "PBEsol": 0.05, "RPBE": -0.06}, "barrier_of_the_host's_own_atom_eV": {"r²SCAN": 1.83, "PBEsol": 1.65, "RPBE": 1.61}, "vacancy's_formation_energy_with_no_guest_eV": {"r²SCAN": 1.97, "PBEsol": 2.22, "RPBE": 1.62}, "log10_of_the_hop's_rate_per_s": {"100 °C": {"r²SCAN": -9.0, "PBEsol": -8.7, "RPBE": -7.0, "spread": 2.0}, "400 °C": {"r²SCAN": 1.0, "PBEsol": 1.2, "RPBE": 2.1, "spread": 1.1}}, "in_r²SCAN": {"with_no_vacancy": {"distance_from_the_site_Å": 0.0, "neighbours": {"N": {"count": 2, "shortest_Å": 2.01, "mean_Å": 2.09}, "Si": {"count": 3, "shortest_Å": 2.55, "mean_Å": 2.65}, "Ta": {"count": 9, "shortest_Å": 2.9, "mean_Å": 3.21}}, "charge_e": 0.63, "volume_Å³": 16.5, "moment_μB": 0.0}, "at_the_start": {"neighbours": {"N": {"count": 2, "shortest_Å": 1.95, "mean_Å": 2.03}, "Si": {"count": 3, "shortest_Å": 2.56, "mean_Å": 2.66}, "Ta": {"count": 8, "shortest_Å": 2.99, "mean_Å": 3.27}}, "charge_e": 0.79, "volume_Å³": 17.5, "moment_μB": 0.0, "atoms_near": "N -1.40 0.74 -1.15; N 1.24 1.58 0.69; Si -0.47 -0.88 2.36; Si -1.65 -1.94 0.44; Si 2.54 -1.24 0.09; Ta -0.02 1.76 2.42; Ta 2.59 1.15 -0.95; Ta -2.30 1.88 0.52; Ta 0.65 -3.06 -0.49; Ta -3.18 -0.41 -0.86; Ta -0.70 2.41 -2.19; Si 1.70 -2.12 2.30; N -1.14 3.36 -0.38"}, "at_the_top": {"neighbours": {"N": {"count": 1, "shortest_Å": 2.03, "mean_Å": 2.03}, "Si": {"count": 3, "shortest_Å": 2.57, "mean_Å": 2.72}, "Ta": {"count": 8, "shortest_Å": 2.72, "mean_Å": 3.19}}, "charge_e": 0.36, "volume_Å³": 18.5, "moment_μB": 0.0}, "moving_most_across_the_top": "the guest", "at_the_end": {"neighbours": {"N": {"count": 2, "shortest_Å": 2.04, "mean_Å": 2.15}, "Si": {"count": 2, "shortest_Å": 2.51, "mean_Å": 2.62}, "Ta": {"count": 8, "shortest_Å": 2.73, "mean_Å": 3.06}}, "charge_e": 0.49, "volume_Å³": 17.6, "moment_μB": 0.0}, "jump_Å": 2.64, "neighbours_left_behind": 8, "other_atoms_that_moved_over_1_Å": [], "band": [[0.0, 0.0], [0.0, 0.09], [0.3, 0.09], [1.0, 0.83], [1.7, 1.67], [2.4, 0.46], [2.6, 0.14]], "band's_warnings": ["neb_end_point"], "moved_with_spin": false, "rise_in_the_cell's_pressure_from_start_to_top_GPa": 0.3, "estimated_change_at_a_relaxed_volume_eV": {"barrier": 0.01}}}, {"hop": 2, "cell": 1, "between_sites_of": "Ta", "doubts": ["Some of these results are doubtful; see the notes after them."], "barrier_eV": {"r²SCAN": 2.08, "PBEsol": 2.09, "RPBE": 1.89}, "end_over_start_eV": {"r²SCAN": 0.77, "PBEsol": 0.7, "RPBE": 0.61}, "substitution_energy_eV": {"r²SCAN": 1.11, "PBEsol": 1.02, "RPBE": 1.01}, "binding_to_the_vacancy_eV": {"r²SCAN": -0.16, "PBEsol": -0.18, "RPBE": -0.15}, "activation_over_the_host's_own_atom_eV": {"r²SCAN": 0.07, "PBEsol": 0.09, "RPBE": 0.09}, "barrier_of_the_host's_own_atom_eV": {"r²SCAN": 2.17, "PBEsol": 2.18, "RPBE": 1.96}, "vacancy's_formation_energy_with_no_guest_eV": {"r²SCAN": 1.05, "PBEsol": 1.35, "RPBE": 0.87}, "log10_of_the_hop's_rate_per_s": {"100 °C": {"r²SCAN": -15.1, "PBEsol": -15.3, "RPBE": -12.6, "spread": 2.7}, "400 °C": {"r²SCAN": -2.4, "PBEsol": -2.5, "RPBE": -1.0, "spread": 1.5}}, "in_r²SCAN": {"with_no_vacancy": {"distance_from_the_site_Å": 0.1, "neighbours": {"N": {"count": 2, "shortest_Å": 2.15, "mean_Å": 2.22}, "Si": {"count": 3, "shortest_Å": 2.54, "mean_Å": 2.62}, "Ta": {"count": 9, "shortest_Å": 2.9, "mean_Å": 3.23}}, "charge_e": 0.47, "volume_Å³": 17.2, "moment_μB": 0.0}, "at_the_start": {"neighbours": {"N": {"count": 2, "shortest_Å": 2.14, "mean_Å": 2.21}, "Si": {"count": 4, "shortest_Å": 2.51, "mean_Å": 2.76}, "Ta": {"count": 8, "shortest_Å": 2.9, "mean_Å": 3.26}}, "charge_e": 0.61, "volume_Å³": 17.5, "moment_μB": 0.0}, "at_the_top": {"neighbours": {"N": {"count": 1, "shortest_Å": 2.02, "mean_Å": 2.02}, "Si": {"count": 4, "shortest_Å": 2.4, "mean_Å": 2.55}, "Ta": {"count": 4, "shortest_Å": 2.98, "mean_Å": 3.27}}, "charge_e": 0.62, "volume_Å³": 18.9, "moment_μB": 1.0, "moment's_size_in_each_method_μB": {"r²SCAN": 1.0, "PBEsol": 0.0, "RPBE": 0.6}, "atoms_near": "N 1.08 1.48 -0.84; Si -0.88 -0.96 2.01; Si -2.02 1.54 0.09; Si 0.44 -2.54 -0.31; Si 0.80 0.89 2.37; Ta 0.29 2.89 0.68; N 0.50 -1.23 -2.90; Ta -2.08 -2.44 0.13; Ta 1.66 0.48 -2.70; Si -2.46 -1.04 -2.04; N -0.37 1.39 -3.22"}, "moving_most_across_the_top": "the guest", "at_the_end": {"neighbours": {"N": {"count": 2, "shortest_Å": 2.11, "mean_Å": 2.42}, "Si": {"count": 4, "shortest_Å": 2.39, "mean_Å": 2.65}, "Ta": {"count": 7, "shortest_Å": 2.83, "mean_Å": 3.18}}, "charge_e": 0.46, "volume_Å³": 17.1, "moment_μB": 0.0}, "jump_Å": 2.99, "neighbours_left_behind": 9, "other_atoms_that_moved_over_1_Å": [], "band": [[0.0, 0.0], [0.3, 0.28], [0.9, 1.44], [1.5, 1.94], [2.0, 2.18], [2.5, 1.51], [2.9, 0.87], [3.0, 0.78]], "moved_with_spin": false, "rise_in_the_cell's_pressure_from_start_to_top_GPa": 0.71, "estimated_change_at_a_relaxed_volume_eV": {"barrier": 0.01}}, "notes_on_the_results": {"doubts": ["The guest's searched moment is over 1 μB from its moment under the settings in which the atoms were moved."]}}, {"hop": 3, "cell": 2, "between_sites_of": "Ta", "barrier_eV": {"r²SCAN": 1.24, "PBEsol": 1.45, "RPBE": 1.16}, "end_over_start_eV": {"r²SCAN": 0.52, "PBEsol": 0.52, "RPBE": 0.47}, "substitution_energy_eV": {"r²SCAN": 1.28, "PBEsol": 1.11, "RPBE": 1.14}, "binding_to_the_vacancy_eV": {"r²SCAN": -0.27, "PBEsol": -0.26, "RPBE": -0.24}, "activation_over_the_host's_own_atom_eV": {"r²SCAN": 0.12, "PBEsol": 0.25, "RPBE": 0.11}, "barrier_of_the_host's_own_atom_eV": {"r²SCAN": 1.39, "PBEsol": 1.46, "RPBE": 1.3}, "vacancy's_formation_energy_with_no_guest_eV": {"r²SCAN": 1.2, "PBEsol": 1.54, "RPBE": 0.99}, "log10_of_the_hop's_rate_per_s": {"100 °C": {"r²SCAN": -3.9, "PBEsol": -6.7, "RPBE": -2.8, "spread": 3.9}, "400 °C": {"r²SCAN": 3.9, "PBEsol": 2.3, "RPBE": 4.5, "spread": 2.2}}, "in_r²SCAN": {"with_no_vacancy": {"distance_from_the_site_Å": 0.1, "neighbours": {"N": {"count": 3, "shortest_Å": 2.14, "mean_Å": 2.18}, "Si": {"count": 3, "shortest_Å": 2.46, "mean_Å": 2.59}, "Ta": {"count": 8, "shortest_Å": 2.71, "mean_Å": 3.18}}, "charge_e": 0.84, "volume_Å³": 14.9, "moment_μB": 0.0}, "at_the_start": {"neighbours": {"N": {"count": 3, "shortest_Å": 2.03, "mean_Å": 2.15}, "Si": {"count": 3, "shortest_Å": 2.48, "mean_Å": 2.57}, "Ta": {"count": 7, "shortest_Å": 3.04, "mean_Å": 3.29}}, "charge_e": 1.11, "volume_Å³": 15.9, "moment_μB": 0.0}, "at_the_top": {"neighbours": {"N": {"count": 2, "shortest_Å": 1.97, "mean_Å": 2.3}, "Si": {"count": 3, "shortest_Å": 2.35, "mean_Å": 2.56}, "Ta": {"count": 5, "shortest_Å": 2.85, "mean_Å": 3.24}}, "charge_e": 0.6, "volume_Å³": 18.5, "moment_μB": 0.0, "atoms_near": "N 1.27 -0.66 -1.35; Si 1.43 0.80 1.69; Si 0.50 -1.65 1.81; N -0.43 2.56 0.42; Si -1.23 0.65 -2.49; Ta -2.24 1.76 -0.05; Ta 1.99 -2.37 -0.33; N -1.57 -2.29 -1.44; Ta -0.03 -1.75 -2.78; Ta -0.78 1.84 2.67; N -3.38 -0.22 -0.03"}, "moving_most_across_the_top": "the guest", "at_the_end": {"neighbours": {"N": {"count": 3, "shortest_Å": 2.08, "mean_Å": 2.2}, "Si": {"count": 3, "shortest_Å": 2.52, "mean_Å": 2.69}, "Ta": {"count": 8, "shortest_Å": 2.89, "mean_Å": 3.26}}, "charge_e": 0.87, "volume_Å³": 16.6, "moment_μB": 0.0}, "jump_Å": 2.38, "neighbours_left_behind": 8, "other_atoms_that_moved_over_1_Å": [], "band": [[0.0, 0.0], [0.3, 0.12], [0.6, 0.58], [1.1, 0.77], [1.7, 1.26], [2.3, 0.61], [2.4, 0.44]], "moved_with_spin": false, "rise_in_the_cell's_pressure_from_start_to_top_GPa": 0.61, "estimated_change_at_a_relaxed_volume_eV": {"barrier": 0.0}}}, {"hop": 4, "cell": 3, "between_sites_of": "Ta", "no_binding": "Beside the vacancy the guest led to an arrangement that is lower for the host's own atom too, and that gain would count as binding.", "doubts": ["Some of these results are doubtful; see the notes after them."], "barrier_eV": {"r²SCAN": 2.79, "PBEsol": 2.73, "RPBE": 2.59}, "end_over_start_eV": {"r²SCAN": 1.09, "RPBE": 1.06}, "substitution_energy_eV": {"r²SCAN": 0.94, "PBEsol": 1.05, "RPBE": 0.84}, "barrier_of_the_host's_own_atom_eV": {"r²SCAN": 1.68, "PBEsol": 1.61, "RPBE": 1.57}, "log10_of_the_hop's_rate_per_s": {"100 °C": {"r²SCAN": -24.7, "PBEsol": -23.9, "RPBE": -22.1, "spread": 2.6}, "400 °C": {"r²SCAN": -7.7, "PBEsol": -7.3, "RPBE": -6.3, "spread": 1.4}}, "in_r²SCAN": {"with_no_vacancy": {"distance_from_the_site_Å": 0.5, "neighbours": {"N": {"count": 1, "shortest_Å": 2.05, "mean_Å": 2.05}, "Si": {"count": 4, "shortest_Å": 2.58, "mean_Å": 2.64}, "Ta": {"count": 7, "shortest_Å": 2.64, "mean_Å": 3.1}}, "charge_e": 0.29, "volume_Å³": 17.2, "moment_μB": 0.0}, "at_the_start": {"neighbours": {"N": {"count": 2, "shortest_Å": 2.14, "mean_Å": 2.14}, "Si": {"count": 3, "shortest_Å": 2.5, "mean_Å": 2.57}, "Ta": {"count": 8, "shortest_Å": 2.8, "mean_Å": 3.25}}, "charge_e": 0.5, "volume_Å³": 17.1, "moment_μB": 0.0, "atoms_near": "N 0.47 0.27 -2.07; N 0.86 1.96 -0.01; Si 1.24 -0.12 2.16; Si -2.50 -0.16 -0.62; Si -1.14 -2.36 0.36; Ta 1.52 -2.30 0.46; Ta -0.83 1.84 -2.05; Ta 2.41 -0.22 -1.83; Ta 0.34 2.30 2.09; Ta -1.97 0.38 2.66; Ta 2.81 2.01 0.67; N -1.33 3.21 -0.69; Ta -0.55 -2.15 2.81"}, "at_the_top": {"neighbours": {"N": {"count": 3, "shortest_Å": 2.08, "mean_Å": 2.13}, "Si": {"count": 3, "shortest_Å": 2.53, "mean_Å": 2.67}, "Ta": {"count": 6, "shortest_Å": 2.77, "mean_Å": 3.16}}, "charge_e": 1.02, "volume_Å³": 15.6, "moment_μB": 0.0, "atoms_near": "N -0.21 0.92 1.86; N 1.36 -0.68 -1.52; N 0.16 2.05 -0.68; Si -1.39 -2.12 0.04; Si -0.69 -1.50 -2.13; Ta 0.63 0.95 -2.53; Si -2.59 1.00 0.08; N 2.67 1.08 0.29; Ta -0.66 -0.89 2.73; Ta -0.86 2.70 1.13; Ta 1.82 1.19 2.32; Si 2.27 -1.36 2.16; Ta 2.09 2.72 -0.62; Ta -2.62 0.28 -2.39"}, "moving_most_across_the_top": "the guest", "at_the_end": {"neighbours": {"N": {"count": 2, "shortest_Å": 2.07, "mean_Å": 2.08}, "Si": {"count": 2, "shortest_Å": 2.41, "mean_Å": 2.43}, "Ta": {"count": 8, "shortest_Å": 2.73, "mean_Å": 3.1}}, "charge_e": 0.24, "volume_Å³": 18.1, "moment_μB": 0.0}, "jump_Å": 2.92, "neighbours_left_behind": 9, "other_atoms_that_moved_over_1_Å": [], "band": [[0.0, 0.0], [0.2, 0.76], [0.3, 0.02], [0.0, 0.02], [0.3, 1.14], [1.2, 2.07], [1.7, 2.8], [2.5, 1.98], [2.7, 1.09], [2.9, 1.12]], "band's_warnings": ["neb_end_point"], "moved_with_spin": false, "rise_in_the_cell's_pressure_from_start_to_top_GPa": 0.69, "estimated_change_at_a_relaxed_volume_eV": {"barrier": 0.03}}, "notes_on_the_results": {"doubts": ["At the start, a host atom lies over 1 Å from its place in the hop of the host's own atom."]}}], "run_times": ["r²SCAN relaxations and elastic bands in our DFT code, for a hop into a vacancy, 8 runs (109 atoms): 32 to 54 s each on one H200.", "searches for lower electronic states, and single points in r²SCAN, PBEsol and RPBE, in our DFT code, 12 runs (109 to 110 atoms): 40 to 133 s each on one H200.", "a search for paths on the learned potential PET-MAD-S 1.6, 4 runs (109 atoms): 491 to 793 s each on 4 vCPUs (AMD EPYC).", "r²SCAN relaxations in our DFT code, of a guest on the host's site, 4 runs (110 atoms): 200 to 487 s each on 8 vCPUs (AMD EPYC).", "searches for lower electronic states, and single points in r²SCAN, PBEsol and RPBE, in our DFT code, 3 runs (110 atoms): 1,510 to 1,841 s each on 16 vCPUs (AMD EPYC).", "r²SCAN relaxation of an element's crystal in our DFT code, 2 runs (1 atoms): 9 to 11 s each on 8 vCPUs (AMD EPYC).", "PBEsol relaxation of an element's crystal in our DFT code, 2 runs (1 atoms): 7 to 8 s each on 8 vCPUs (AMD EPYC).", "RPBE relaxation of an element's crystal in our DFT code, 2 runs (1 atoms): 8 to 9 s each on 8 vCPUs (AMD EPYC)."]}